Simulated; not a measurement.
{"formula": "Ca4SiN4", "space_group": "P2_1/c", "property": "lattice thermal conductivity", "of": {"temperature_K": 300}, "method": {"name": "the phonons' Boltzmann equation with three-phonon, four-phonon and isotope scattering, and wave-like tunnelling between branches, on forces from r²SCAN", "program": "The DFT code, phono3py 4.13 and FourPhonon 1.3, with our own scripts for the force constants", "known_error": "In our test of r²SCAN near 300 K on 44 crystals that are bonded in three dimensions, it lay typically 13% above single crystals' measured values and 50% above polycrystals', and one in ten was off by a factor of 2."}, "notes": ["The conductivity is a mean over directions, for the perfect lattice as it is at 0 K, whether or not that survives to this temperature.", "The force constants were fitted to the forces in 70 randomly displaced supercells, with Born charges found by perturbation theory with r²SCAN.", "The strongest bonds set the cubic forces' share, which says little of a loosely held atom.", "The carriers' medians are weighted by the heat that each mode carries, and that of the free path needn't be the product of the other two. These medians follow whichever modes still carry the heat, so more scattering can raise them.", "Branches are counted from the lowest at each wavevector.", "The phonons' mesh has 175 wavevectors, and a listed mode's share of the heat is that of all its equivalent wavevectors together. The modes nearest Γ also stand for the longer waves that the mesh misses, so their shares, and those of the lowest frequencies, depend on the mesh.", "Tunnelling between branches is in the conductivity, and is left out of the shares of the heat and of the medians.", "An element's sites are numbered in the order in which the structure lists them.", "Wavevectors q are in the reciprocal axes of the conventional cell.", "The remaining notes are on the crystal's structure and ground state.", "The gap in r²SCAN is typically 20 to 30% too narrow, by our tests."], "caution": "The crystal's structure or ground state is in some doubt; see the notes after the results.", "structure": {"cell": {"a": 9.138, "b": 5.958, "c": 10.952, "beta": 116.29}, "sites": [["Ca", "4e", 0.0459, 0.0805, 0.3787], ["Ca", "4e", 0.149, 0.0776, 0.154], ["Ca", "4e", 0.3548, 0.6514, 0.2317], ["Ca", "4e", 0.4194, 0.244, 0.4563], ["Si", "4e", 0.233, 0.6464, 0.4516], ["N", "4e", 0.0941, 0.7458, 0.5114], ["N", "4e", 0.1626, 0.0684, 0.8256], ["N", "4e", 0.3001, 0.621, 0.8885], ["N", "4e", 0.3984, 0.5306, 0.6047]], "relaxed_in": "r²SCAN", "starting_structure": "a measured one from the Crystallography Open Database"}, "values": {"conductivity_W_per_m_K": 3.5, "conductivity_by_axis_W_per_m_K": {"a": 4.2, "b": 3.2, "c": 2.9}, "principal_conductivities_W_per_m_K": [2.9, 3.2, 4.4], "isotopically_pure_conductivity_W_per_m_K": 3.5, "conductivity_in_100_nm_grains_W_per_m_K": 2.6, "conductivity_by_axis_within_one_100_nm_grain_W_per_m_K": {"a": 3.1, "b": 2.4, "c": 2.2}, "frequency_below_which_heat_is_carried_in_100_nm_grains_cm-1": {"50%": 78, "90%": 242}, "percent_of_heat_by_the_lowest_three_branches_in_100_nm_grains": 58, "lattice_thermal_diffusivity_mm2_per_s": 1.6, "isochoric_heat_capacity_MJ_per_m3_K": 2.14, "heat_carriers": {"median_free_path_nm": 33, "median_speed_km_per_s": 4.1, "median_lifetime_ps": 6.6, "percent_of_heat_capacity_that_carries_half_the_heat": 0.44}, "frequency_below_which_heat_is_carried_cm-1": {"50%": 63, "90%": 207}, "percent_of_heat_by_frequency_cm-1": {"0 to 50": 32, "50 to 100": 42, "100 to 150": 10, "150 to 200": 5, "200 to 250": 4, "250 to 300": 2, "over 300": 4}, "percent_of_heat_by_branch": {"1": 20, "2": 27, "3": 22, "4": 4, "5": 3, "6": 3, "7 to 108": 22}, "modes_that_carry_the_most_heat": [{"branch": 3, "at": "q = (0, 0, 1/5)", "equivalent_wavevectors": 2, "frequency_cm-1": 48, "speed_km_per_s": 7.0, "lifetime_ps": 19, "percent_of_heat": 4.3}, {"branch": 3, "at": "q = (0, 1/7, 0)", "equivalent_wavevectors": 2, "frequency_cm-1": 61, "speed_km_per_s": 7.2, "lifetime_ps": 13, "percent_of_heat": 4.0}, {"branch": 2, "at": "q = (0, 1/7, 1/5)", "equivalent_wavevectors": 4, "frequency_cm-1": 49, "speed_km_per_s": 4.5, "lifetime_ps": 19, "percent_of_heat": 3.7}, {"branch": 3, "at": "q = (1/5, 0, 0)", "equivalent_wavevectors": 2, "frequency_cm-1": 63, "speed_km_per_s": 7.2, "lifetime_ps": 13, "percent_of_heat": 3.5}, {"branch": 2, "at": "q = (0, 1/7, 0)", "equivalent_wavevectors": 2, "frequency_cm-1": 38, "speed_km_per_s": 4.6, "lifetime_ps": 21, "percent_of_heat": 2.8}, {"branch": 2, "at": "q = (1/5, 0, −1/5)", "equivalent_wavevectors": 2, "frequency_cm-1": 33, "speed_km_per_s": 4.2, "lifetime_ps": 29, "percent_of_heat": 2.8}, {"branch": 2, "at": "q = (1/5, 0, 0)", "equivalent_wavevectors": 2, "frequency_cm-1": 40, "speed_km_per_s": 4.8, "lifetime_ps": 21, "percent_of_heat": 2.6}, {"branch": 1, "at": "q = (1/5, 0, −1/5)", "equivalent_wavevectors": 2, "frequency_cm-1": 30, "speed_km_per_s": 4.4, "lifetime_ps": 25, "percent_of_heat": 2.6}], "heat_capacity_weighted_anharmonic_linewidth_percent_of_frequency": 1.8, "cubic_forces_at_classical_thermal_displacements_percent_of_harmonic": 15, "four_phonon_percent_of_heat_carrying_phonons_scattering": 7, "tunnelling_percent_of_conductivity": 16}, "ground_state": {"method": "r²SCAN", "program": "dft", "energy_above_hull_meV_per_atom": 0, "magnetic_order": "none"}, "notes_on_the_results": {"notes": ["The direction of the lowest principal value lies 3° from c.", "The conductivity would be 7% higher without four-phonon scattering, and unchanged in the relaxation-time approximation.", "Our own correction for the longest sound waves, which phono3py's mesh samples poorly, gives 16% of the conductivity.", "The grains' walls are taken to scatter every phonon. The conductivity in grains includes 0.57 W/(m K) of tunnelling, which was calculated again with the walls' scattering added to the modes' widths. The values by axis within one grain include tunnelling.", "Tunnelling isn't calculated again for the mean values without four-phonon scattering and with one isotope of each element, but is held at 0.57 W/(m K).", "By the fitted force constants, the lowest optical mode at Γ is 88 cm⁻¹, moving the atoms mostly along b, with 64% of its kinetic energy on Ca (25% on Ca2 and 20% on Ca1), 23% on N and 13% on Si; and the lowest mode of the waves that double the cell, at q = (0, 0, 1/2), is 50 cm⁻¹, moving the atoms mostly along b, with 65% of its kinetic energy on Ca (20% on Ca2 and 17% on Ca4), 23% on N and 11% on Si. A mode can be low because its atoms are heavy, so these shares needn't show which atom is held most loosely.", "A separate calculation of its harmonic spectrum, by frozen waves, found no imaginary mode at its own wavevectors.", "The remaining notes are on the crystal's structure and ground state.", "Learned potentials relaxed some other structures of this formula and put them higher, and DFT didn't calculate them, so one may still be lower."]}, "run_times": {"this_property": ["Drawing of randomly displaced supercells: 3 s on 4 vCPUs (AMD EPYC).", "r²SCAN single point, 74 runs: from 12 s (108 atoms, 3 k-points) to 1.7 min (180 atoms, 9 k-points) on 16 vCPUs (AMD EPYC), summing to 44 min.", "r²SCAN DFPT permittivity and Born charges with their ground state (36 atoms, 36 k-points, further k-points of its own for the field's response): 74 s on 16 vCPUs (AMD EPYC).", "phono3py and FourPhonon, phonon Boltzmann transport with three-phonon scattering and randomly sampled four-phonon processes, after a fit of force constants to given forces (36 atoms, 175 three-phonon q-points): 22 min on 16 vCPUs (AMD EPYC).", "Together these used 18 vCPU-hours."]}}